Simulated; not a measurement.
{"formula": "Sc3NiSi3", "space_group": "C2/m", "property": "phonon spectrum", "method": {"name": "harmonic phonons by finite displacements in r²SCAN", "program": "The DFT code for the forces and phonopy 4.13 for the interpolation, with our own scripts for the force constants and sums", "known_error": "In our tests on crystals that r²SCAN makes metals without moments, the entropy at 298 K was typically 2% from the measured one and at worst 13% too low (13 crystals), the highest optical frequency at Γ, without any longitudinal shift, typically 4% and at worst 14% (14), and the zone's boundary wasn't tested."}, "notes": ["The force constants are from frozen waves at 12 distinct wavevectors, on a superlattice that is at least 15 Å across.", "The k-mesh stands for a supercell 44 Å across, and not the 48 or more that we aim at in a metal, to keep within our limits on one calculation's memory and time.", "The electrons are smeared by 0.15 eV, which weakens any anomaly that comes from the Fermi surface.", "The sums over the modes are given whether or not the crystal survives to each temperature, and leave out anharmonicity, thermal expansion and the electrons' part.", "The k-points can move a metal's low modes far: in our tests a denser mesh raised one by half in one metal, and made a large imaginary one real in another.", "An instability that the Fermi surface causes between the calculated wavevectors could be missed, as could a weak one to a uniform strain.", "The Debye temperature is that of a Debye spectrum with the same mean frequency, and can lie far from the usual one, which rests on the sound waves.", "The dispersion's lines are in the reciprocal axes of the conventional cell, and run from Γ up to the wave that doubles the primitive cell. A point with * is interpolated, which is least sure for the lowest branches, and can make a real mode imaginary.", "Wavevectors q are in the reciprocal axes of the conventional cell."], "values": {"has_imaginary_modes": false, "highest_frequency_cm-1": 394, "optical_frequencies_at_gamma_cm-1": [109, 109, 111, 116, 118, 158, 169, 170, 174, 180, 206, 206, 206, 208, 211, 219, 227, 228, 229, 233, 236, 275, 289, 296, 300, 305, 308, 310, 310, 319, 325, 330, 337, 363, 372, 372, 382, 385, 391], "frequencies_at_zone_boundary_cm-1": {"q = (0, 0, 1/2)": [52, 64, 64, 68, 91, 94, 130, 131, 141, 154, 166, 183, 193, 195, 205, 208, 209, 212, 221, 228, 228, 230, 236, 238, 273, 290, 294, 301, 308, 310, 312, 312, 319, 321, 325, 338, 368, 369, 373, 383, 385, 390], "q = (1, 0, 1/2)": [73, 106, 110, 123, 147, 148, 161, 165, 172, 175, 181, 182, 183, 194, 205, 206, 212, 216, 217, 225, 225, 228, 243, 244, 265, 277, 283, 283, 295, 304, 306, 308, 310, 318, 327, 338, 351, 366, 374, 381, 389, 391], "q = (1, 0, 0)": [74, 105, 131, 133, 133, 140, 160, 163, 177, 178, 180, 183, 191, 191, 195, 204, 209, 217, 222, 224, 229, 233, 237, 247, 264, 277, 280, 290, 291, 306, 306, 307, 308, 321, 330, 337, 353, 366, 374, 382, 387, 394], "q = (1/2, 1/2, 0)": [105, 120, 143, 154, 159, 163, 166, 169, 176, 183, 185, 190, 191, 192, 194, 202, 204, 208, 208, 216, 217, 219, 232, 235, 272, 277, 281, 288, 293, 304, 314, 317, 326, 332, 335, 339, 357, 375, 377, 386, 388, 394], "q = (1/2, 1/2, 1/2)": [106, 117, 149, 150, 157, 161, 169, 172, 175, 181, 182, 189, 192, 194, 198, 202, 204, 206, 212, 214, 219, 226, 227, 232, 270, 278, 282, 284, 296, 305, 312, 315, 329, 334, 334, 337, 363, 369, 377, 387, 388, 394]}, "dispersion_cm-1": {"(ζ, 0, 0)": {"ζ = 0": [0, 0, 0, 109, 109, 111, 116, 118, 158, 169, 170, 174, 180, 206, 206, 206, 208, 211, 219, 227, 228, 229, 233, 236, 275, 289, 296, 300, 305, 308, 309, 310, 319, 325, 330, 337, 363, 372, 372, 382, 385, 391], "ζ = 1/2*": [67, 81, 95, 105, 128, 134, 136, 148, 166, 168, 168, 179, 194, 198, 198, 202, 205, 213, 215, 224, 226, 231, 236, 240, 268, 289, 291, 293, 305, 307, 308, 310, 314, 323, 325, 337, 361, 367, 373, 384, 386, 392], "ζ = 1": [74, 105, 131, 133, 133, 140, 160, 163, 177, 178, 180, 183, 191, 191, 195, 204, 209, 217, 222, 224, 229, 233, 237, 247, 264, 277, 280, 290, 291, 306, 306, 307, 308, 321, 330, 337, 353, 366, 374, 382, 387, 394]}, "(0, ζ, 0)": {"ζ = 0": [0, 0, 0, 109, 109, 111, 116, 118, 158, 169, 170, 174, 180, 206, 206, 206, 208, 211, 219, 227, 228, 229, 233, 236, 275, 289, 296, 300, 305, 308, 309, 310, 319, 325, 330, 337, 363, 372, 372, 382, 385, 391], "ζ = 1/2*": [107, 117, 151, 153, 156, 159, 165, 172, 176, 183, 187, 187, 192, 192, 194, 199, 207, 209, 210, 215, 218, 220, 224, 236, 274, 275, 281, 287, 293, 307, 314, 316, 329, 331, 335, 338, 357, 373, 378, 386, 388, 393], "ζ = 1": [74, 105, 131, 133, 133, 140, 160, 163, 177, 178, 180, 183, 191, 191, 195, 204, 209, 217, 222, 224, 229, 233, 237, 247, 264, 277, 280, 290, 291, 306, 306, 307, 308, 321, 330, 337, 353, 366, 374, 382, 387, 394]}, "(0, 0, ζ)": {"ζ = 0": [0, 0, 0, 109, 109, 111, 116, 118, 158, 169, 170, 174, 180, 206, 206, 206, 208, 211, 219, 227, 228, 229, 233, 236, 275, 289, 296, 300, 305, 308, 309, 310, 319, 325, 330, 337, 363, 372, 372, 382, 385, 391], "ζ = 1/4*": [30, 33, 50, 88, 92, 109, 127, 130, 150, 161, 162, 178, 191, 199, 205, 208, 210, 211, 220, 228, 228, 229, 235, 236, 274, 289, 296, 300, 308, 308, 311, 311, 318, 323, 328, 338, 365, 371, 372, 383, 385, 391], "ζ = 1/2": [52, 64, 64, 68, 91, 94, 130, 131, 141, 154, 166, 183, 193, 195, 205, 208, 209, 212, 221, 228, 228, 230, 236, 238, 273, 290, 294, 301, 308, 310, 312, 312, 319, 321, 325, 338, 368, 369, 373, 383, 385, 390]}}, "density_of_states": {"bin_width_cm-1": 20, "percent_of_modes": [0, 0, 0, 1, 2, 4, 3, 5, 8, 11, 12, 9, 1, 4, 7, 9, 8, 1, 6, 7]}, "mean_frequency_cm-1": 244, "mean_frequency_by_element_cm-1": {"Sc": 213, "Ni": 174, "Si": 297}, "debye_temperature_of_the_mean_frequency_K": 468, "widest_gap_cm-1": 17, "branch_groups": [{"branches": 24, "range_cm-1": [0, 247], "kinetic_energy_percent": {"Sc": 62, "Ni": 22, "Si": 16}}, {"branches": 12, "range_cm-1": [264, 339], "kinetic_energy_percent": {"Si": 74, "Sc": 22}}, {"branches": 6, "range_cm-1": [351, 394], "kinetic_energy_percent": {"Si": 88}}], "zero_point_energy_meV_per_atom": 45.3, "vibrational_free_energy_meV_per_atom": {"50 K": 45, "100 K": 44, "200 K": 33, "298 K": 12, "600 K": -92, "1000 K": -288}, "vibrational_entropy_J_per_K_mol_atoms": {"50 K": 1.0, "100 K": 5.4, "200 K": 15.9, "298 K": 24.2, "600 K": 40.5, "1000 K": 53.0}, "isochoric_heat_capacity_J_per_K_mol_atoms": {"50 K": 2.9, "100 K": 10.6, "200 K": 19.2, "298 K": 22.0, "600 K": 24.2, "1000 K": 24.7}, "isochoric_specific_heat_at_298_K_J_per_g_K": 0.555, "mean_on_site_force_constant_N_per_m": {"Sc": 130, "Ni": 123, "Si": 157}, "rms_displacement_along_one_axis_at_298_K_Å": {"Sc": 0.072, "Ni": 0.083, "Si": 0.073}, "rms_displacement_along_one_axis_at_0_K_Å": {"Sc": 0.044, "Ni": 0.044, "Si": 0.048}, "rms_displacement_by_axis_at_298_K_Å": {"Sc": {"a": 0.072, "b": 0.072, "c": 0.071}, "Ni": {"a": 0.077, "b": 0.075, "c": 0.1}, "Si": {"a": 0.077, "b": 0.069, "c": 0.072}}}, "structure": {"cell": {"a": 9.789, "b": 3.975, "c": 12.787, "beta": 110.3}, "sites": [["Sc", "4i", 0.0263, 0, 0.3795], ["Sc", "4i", 0.1002, 0, 0.9209], ["Sc", "4i", 0.2431, 0, 0.2266], ["Ni", "4i", 0.2555, 0, 0.5954], ["Si", "4i", 0.3664, 0, 0.4546], ["Si", "4i", 0.382, 0, 0.924], ["Si", "4i", 0.4596, 0, 0.7627]], "relaxed_in": "r²SCAN", "starting_structure": "a calculated one from the Materials Project"}, "ground_state": {"method": "r²SCAN", "program": "dft", "energy_above_hull_meV_per_atom": 0, "magnetic_order": "none"}, "notes_on_the_results": {"notes": ["The zone's boundary is listed only where a wave doubles the cell. The softest mode there has 39% of its kinetic energy on Sc, 36% on Ni and 26% on Si, and moves the atoms mostly along a."]}, "run_times": {"this_property": ["r²SCAN single point, 215 runs: from 20 s (14 atoms, 288 k-points) to 8.8 min (84 atoms, 48 k-points) on 16 vCPUs, summing to 10 h.", "phonopy, phonon spectrum and thermal properties from given force constants (14 atoms): 2 s on 4 vCPUs (AMD EPYC).", "phonopy, phonon density of states from given force constants (14 atoms): 2 s on 4 vCPUs (AMD EPYC).", "phonopy, phonon dispersion from given force constants (14 atoms): 1 s on 4 vCPUs (AMD EPYC).", "Together these used 160 vCPU-hours."]}}